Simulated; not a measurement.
{"formula": "Ti3CrIr2", "space_group": "P4/mmm", "property": "magnetocrystalline anisotropy and orbital moments", "method": {"name": "r²SCAN with spin–orbit coupling, in the projected form, by second variation, summed by tetrahedra", "program": "dft", "known_error": "On 20 ferromagnetic metals in our tests, given their measured structures and orders, it had the measured easy direction for 16 and the anisotropy constant within a factor of two for 10, but another order can reverse its sign. r²SCAN has no unique form for spins that can tilt. On 60 random magnets with small cells, in the DFT code but with smearing, older PAW data and coarser k-meshes, the spin–orbit part in its multicollinear form, which we trust less, differed from the projected form's by a median of 21%, and had the other sign for 6. In the projected form, second variation came within 10% of self-consistent runs for 56 of the 58 of those that had both."}, "notes": ["With so heavy an element, second variation can be a third off a self-consistent result.", "The anisotropy is for 0 K, and includes the dipolar energy. We haven't tested the orbital moments against measurements.", "An element's sites are numbered as they come in the structure.", "The remaining notes are on the crystal's structure and ground state.", "r²SCAN puts the magnetic metals Cr, Fe and Co too low in energy beside many of their compounds, so one that has been made can seem unstable, most of all where that element is among its competing phases.", "r²SCAN can give a metal moments that are too large, or that the real one lacks, and can choose the wrong order."], "values": {"anisotropy_constant_MJ_per_m3": -1.16, "anisotropy_energy_meV_per_magnetic_atom": -0.63, "easy_plane_at_right_angles_to": "c", "direction_is_clear_of_the_k_point_error": true, "orbital_moments_μB": {"spins along c": {"Ti1": -0.006, "Ti2": 0.002, "Cr": 0.002, "Ir": 0.004}, "spins along a": {"Ti1": -0.001, "Ti2": -0.005, "Cr": 0.006, "Ir": 0.001}}}, "structure": {"cell": {"a": 3.063, "c": 9.252}, "sites": [["Ti", "1a", 0, 0, 0], ["Ti", "2g", 0, 0, 0.3444], ["Cr", "1d", 0.5, 0.5, 0.5], ["Ir", "2h", 0.5, 0.5, 0.1661]], "relaxed_in": "r²SCAN", "starting_structure": "a guess, made by putting other elements into a known structure and scaling its cell"}, "ground_state": {"method": "r²SCAN", "program": "dft", "energy_above_hull_meV_per_atom": 60, "magnetic_order": "ferromagnetic"}, "notes_on_the_results": {"notes": ["Spin–orbit coupling is added to the collinear state by second variation. In r²SCAN the spin moments within atomic spheres are Ti1 −0.04, Ti2 −0.26, Cr 1.06, Ir −0.08 μB.", "The spins lie in the plane at right angles to c. Along c they cost 0.63 meV per magnetic atom more, so K = −1.16 MJ/m³, to within about 0.18 from the k-points and how they are summed.", "In meV per magnetic atom, the energy along a less that along c is made of −0.43 from spin–orbit coupling in second variation with smearing, −0.19 from removing the smearing and −0.01 from the dipolar fields between the atoms (without a sample's shape). Half the change in each element's spin–orbit energy is Ti −0.02, Cr −0.03, Ir −0.33. That splits what two elements cause together equally between them, and would add up to the first part if second order were exact.", "Orbital moments are means over a site's atoms, projected on orthogonalised (Löwdin) atomic orbitals, in second variation, and positive where parallel to the atom's spin.", "The dipolar part is summed over the spin density of the run without spin–orbit coupling. It leaves out each atom's field on itself, taking an atom to be all the points that lie nearest to it.", "In its projected form, r²SCAN sees the spin density only along the direction that is being tested, so a tilt of the spins away from that direction has no exchange field.", "The finest k-mesh has 11,664 points. The directions' energies are summed on it by tetrahedra, which have no smearing but converge more slowly with the k-mesh. The density, the spin and orbital moments and the elements' shares have a Gaussian smearing of 0.1 eV. The PAW data and the cutoff, of 627 eV, are the defaults of the DFT code.", "The remaining notes are on the crystal's structure and ground state.", "The crystal lies 60 meV per atom above another structure of this formula, one built by analogy with a form of Ti₃CrCo₂, in space group Cmmm."]}, "run_times": {"this_property": ["r²SCAN single point (6 atoms, 432 k-points, spin-polarised): 39 s on 4 vCPUs (Intel Xeon).", "NumPy and SciPy, dipolar sum over the spin density: 6 s on 4 vCPUs (Intel Xeon).", "r²SCAN single point with force-theorem magnetic anisotropy, continued from the converged state, 2 runs (6 atoms, 432 k-points, spin-polarised): 4.6 min (3,456-point k-mesh for the non-self-consistent bands) and 9.5 min (11,664-point k-mesh for the non-self-consistent bands) on 4 vCPUs (Intel Xeon).", "Together these used 59 vCPU-minutes."]}}